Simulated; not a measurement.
{"formula": "AuSn4", "space_group": "Ccce", "property": "dilute substitutional solute", "of": {"solute": "P"}, "method": {"name": "r²SCAN supercell, relaxed in a fixed cell and corrected for its strain", "program": "dft", "known_error": "In pure non-magnetic metals, plain r²SCAN missed 22 measured heats of solution by 0.13 eV on average and up to 0.5, 32 changes of volume by 0.6 Å³ and up to 3.8, with transition metals' the worst, and 18 bindings with a vacancy by 0.07 eV and up to 0.2, and all three heats at saturation were 0.3 to 0.7 eV too high; no compound was checked."}, "notes": ["One atom of P took the place of one of Sn or Au in a supercell of 60 atoms that repeats every 11.9 Å, and the atoms were relaxed in the fixed cell. Each of two unlike sites was calculated.", "The values leave out spin–orbit coupling.", "The remaining notes are on the crystal's structure and ground state.", "r²SCAN puts grey tin, the reference for Sn, about 0.1 eV per atom too far below white tin, the metal (against the real difference in Mehl et al., arXiv:2010.07168). So a metal's formation energy can be about 0.1 eV too high for each Sn atom, as our fit to measured intermetallics also finds, with a wide scatter. That changes its energy above the hull only where elemental Sn is a competing phase."], "caution": "Some of these results are doubtful; see the notes after them.", "values": {"replaces": "Sn", "heat_of_solution_from_its_element_eV": 0.58, "chemical_potential_of_the_replaced_atom_for_that_heat_from_its_element_eV": 0.0, "heat_of_solution_at_saturation_eV": 0.69, "change_of_volume_Å3_per_solute_atom": -2.8}, "structure": {"origin_choice": 2, "cell": {"a": 6.577, "b": 11.853, "c": 6.538}, "sites": [["Au", "4a", 0, 0.25, 0.25], ["Sn", "16i", 0.1647, 0.1194, 0.5852]], "relaxed_in": "r²SCAN", "starting_structure": "a measured one from the Crystallography Open Database"}, "ground_state": {"method": "r²SCAN", "program": "dft", "energy_above_hull_meV_per_atom": 85, "magnetic_order": "none"}, "notes_on_the_results": {"notes": ["Its heat of solution on Sn is 0.58 eV, counted from black P (space group Cmce; measured enthalpies usually start from red P or else from white P, which lies higher). By these energies the host lies above a mixture of other phases, and so can't grow in equilibrium. The conditions that those would set stand in for its growth, with a chemical potential, counted from the element at 0 K, of 0.00 eV for Sn. The heat would be 1.02 eV on Au. At saturation the heat on Sn is 0.69 eV, with chemical potentials, counted from the elements at 0 K, of −0.11 eV for P and 0.00 eV for Sn, in equilibrium with elemental Sn and solid SnP from our own calculations. That heat depends on how stable solid SnP really is, for which only a predicted structure was used. The higher the heat at saturation, the less dissolves. The host lies 85 meV per atom above its competing phases of other formulas, and is taken as level with them for the chemical potentials, which is a convention: setting them by the host and some of those phases could move a heat by many times that much.", "With the P on Sn, relaxing moves the nearest atoms: 2 Au by 0.01 to 0.26 Å outwards; 6 Sn by 0.01 to 0.31 Å inwards. The P ends 0.74 Å off the site, and as nearest neighbours has 1 Au at 2.59 Å and 3 Sn at 2.68 Å. By the cell's stress and the host's bulk modulus, each atom of P would shrink the crystal by 2.8 Å³, or 11% of a mean atom's volume. This state has no moments, and no run started with one on the solute.", "On Au the P would change the volume by +5.8 Å³, ends 0.63 Å off the site, and has 6 Sn at 2.66 to 3.09 Å.", "No site between the atoms was calculated. Each cell was relaxed again after the P had been pushed 0.3 Å off its place, so that no symmetry could hold it. That lowered the cell's energy by 0.05 eV for the lone P on Au, and the results above are for that form. A lower form may still have been missed. Zero-point motion and the entropy of vibrations are left out.", "The remaining notes are on the crystal's structure and ground state.", "The crystal's relaxation began in space group Aea2 with 10 atoms in the primitive cell, and ended within 0.03 Å of the higher symmetry of space group Ccce."]}, "run_times": {"this_property": ["Choice of a supercell: 2 s on 16 vCPUs (Intel Xeon).", "r²SCAN single point, 6 runs: from 13 s (10 atoms, 750 k-points) to 6.8 min (60 atoms, 5×5×5 k-mesh) on 16 vCPUs (AMD EPYC), summing to 16 min.", "r²SCAN relaxation in a fixed cell, 7 runs (60 atoms, 16 k-points): from 67 s (4 steps) to 3.7 min (10 steps) on 16 vCPUs, summing to 15 min.", "Together these used 8.4 vCPU-hours.", "Its runs, timed or not, include those on the perfect crystal, but not any shared ones behind its elements' energies and its competing phases."]}}